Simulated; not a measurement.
{"formula": "BaAc2ZnO5", "space_group": "I4/mcm", "property": "elastic stiffness", "method": {"name": "r²SCAN, from the stresses under strains of about 1% with the atoms relaxed, at 0 K", "program": "dft", "known_error": "In our tests of r²SCAN on semiconductors and insulators without moments, the bulk modulus was typically 6% from the measured one (167 crystals), and the shear modulus 4%, mostly too high (57)."}, "notes": ["The constants are the independent ones, in Voigt's notation, with x along a and y in the plane of a and b.", "The first three moduli are a polycrystal's, as Hill's means of Reuss's and Voigt's bounds, and they give the sound speeds and the Debye temperature. The hydrostatic bulk modulus is a single crystal's, in the limit of zero pressure. The minimum conductivity is Cahill's estimate of what vibrations alone would carry in the same solid fully disordered, at high temperature, and isn't the crystal's.", "An elastically stable crystal can still have unstable vibrations.", "The values leave out spin–orbit coupling.", "The remaining notes are on the crystal's structure and ground state.", "The gap in r²SCAN is typically 20 to 30% too narrow, by our tests."], "values": {"bulk_modulus_GPa": 108, "shear_modulus_GPa": 53.6, "young_modulus_GPa": 138, "poisson_ratio": 0.29, "elastically_stable": true, "elastic_constants_GPa": {"C11": 176, "C12": 78.4, "C13": 71.9, "C33": 178, "C44": 54.2, "C66": 57.1}, "density_g_per_cm3": 8.25, "hydrostatic_bulk_modulus_GPa": 108, "bulk_modulus_bounds_GPa": [108, 108], "shear_modulus_bounds_GPa": [53.6, 53.7], "universal_anisotropy_index": 0.01, "bulk_over_shear_modulus": 2.02, "young_moduli_along_x_y_z_GPa": [131, 131, 137], "linear_compressibilities_along_x_y_z_per_TPa": [3.03, 3.03, 3.18], "longitudinal_sound_speed_km_per_s": 4.67, "transverse_sound_speed_km_per_s": 2.55, "mean_sound_speed_km_per_s": 2.84, "debye_temperature_K": 333, "minimum_lattice_thermal_conductivity_W_per_m_K": 0.84}, "structure": {"cell": {"a": 7.132, "c": 11.664}, "sites": [["Ba", "4a", 0, 0, 0.25], ["Zn", "4b", 0, 0.5, 0.25], ["Ac", "8h", 0.1738, 0.6738, 0], ["O", "4c", 0, 0, 0], ["O", "16l", 0.1437, 0.6437, 0.3635]], "relaxed_in": "r²SCAN", "starting_structure": "a calculated one from the Alexandria database"}, "ground_state": {"method": "r²SCAN", "program": "dft", "energy_above_hull_meV_per_atom": 0, "magnetic_order": "none"}, "run_times": {"this_property": ["r²SCAN relaxation in a fixed cell for the elastic constants, 5 runs (18 atoms, 75 k-points): from 30 s (3 steps) to 93 s (7 steps) on 16 vCPUs (Intel Xeon), summing to 4.8 min."]}}